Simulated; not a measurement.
{"formula": "Cu2GeS3", "space_group": "Imm2", "property": "point defect", "of": {"defect": "Al on Ge's site"}, "method": {"name": "r²SCAN supercell at one k-point, searched from several starting structures in PBEsol, corrected for its size, and set against HSE06's band edges", "program": "VASP 6.6.1, with our DFT code for the band edges and the permittivity, and pydefect 0.10.1 for the correction", "known_error": "Twenty-four acceptors' levels were 0.26 eV from measured ones on average, and mostly too deep; formation energies were 0.5 eV off for Schottky and Frenkel pairs, nearly all in halides, and a like calculation of neutral oxygen vacancies was 0.8 eV off; those tests had no host whose gap r²SCAN closes."}, "notes": ["Charges from +1 to −1 were calculated, in a supercell of 54 atoms whose images lie 11.1 Å apart. There, at one mean-value k-point, away from Γ, VASP relaxed eight defect structures with PBEsol, and then, with r²SCAN, the best at each charge that the defect held. A relaxation stops, often at its first step in the second functional, once it is predicted to gain under 4 meV more in the first or 8 meV in the second, and that gain is counted. One that runs out of steps may have up to 50 meV left. The size correction (after Kumagai and Oba) uses a static permittivity of 9.1 to 12.6 by axis, from our DFT code's perturbation theory with r²SCAN. That functional gives this crystal next to no gap, so the permittivity is a rough one, from a coarse k-mesh that avoids the points of high symmetry, and with the response to a field in HSE06.", "The remaining notes are on the crystal's structure and ground state.", "r²SCAN puts Cu's and Ag's filled d levels too high, so such a compound's gap is typically 0.6 to 1.1 eV too narrow, and can close."], "caution": "Some of these results are doubtful; see the notes after them.", "values": {"host_band_gap_eV": 0.65, "stable_charges": [0, -1], "transition_levels": [{"charges": "0/-1", "above_valence_band_eV": 0.04, "below_conduction_band_eV": 0.61, "kind": "shallow acceptor"}], "formation_energy_with_fermi_level_at_valence_band_top_eV": {"0": 0.69, "-1": 0.72}, "formation_energy_with_fermi_level_in_mid_gap_eV": 0.4, "growth_for_these_energies": {"favours_the_defect": "most", "chemical_potentials_from_elements_at_0_K_eV": {"Al": -2.33, "Ge": 0.0}, "in_equilibrium_with": ["the phases into which the crystal would decompose, in its place", "elemental Ge", "solid GeS₂ from the Materials Project", "solid Cu₅Ge₂S₇ (structure by analogy)", "solid CuAlS₂ from the Materials Project"]}}, "structure": {"cell": {"a": 3.748, "b": 11.105, "c": 5.277}, "sites": [["Cu", "4d", 0, 0.3334, 0], ["Ge", "2a", 0, 0, 0.0304], ["S", "2b", 0, 0.5, 0.2591], ["S", "4d", 0, 0.1678, 0.2562]], "relaxed_in": "r²SCAN", "starting_structure": "a calculated one from the Materials Project"}, "ground_state": {"method": "r²SCAN", "program": "our DFT code", "energy_above_hull_meV_per_atom": 11, "magnetic_order": "none"}, "notes_on_the_results": {"notes": ["Aligned by the mean electrostatic potential, HSE06's valence-band top lies 0.62 eV below r²SCAN's, and its conduction-band bottom 0.04 eV above r²SCAN's, whose bands overlap by 0.02 eV with the supercell's settings. Since its bands meet or nearly do, r²SCAN's edges needn't be the same states as HSE06's, so whatever rests on them is rough. Unless it is said below, a deep level stays put while those edges move, so its depth changes by that edge's shift.", "The level (0/−1) is shallow: no deeper state of its hole was found by a search that began in PBEsol, and a hydrogen-like model with a calculated band mass of 0.29 free-electron masses binds it by roughly 0.037 eV.", "At a charge of −1, it has 4 S at 2.20 to 2.36 Å, where Ge had 4 S at 2.21 to 2.36 Å.", "These energies put the crystal 11 meV per atom above its competing phases of other formulas, which is within the functional's error, so it is taken as level with them, which narrows the chemical potentials' range or fixes them.", "With so narrow a gap in r²SCAN the bands are far from parabolic, so the band mass is rough, and so is a shallow level's depth. Only the nearest neighbours are listed, so longer bonds may be left out.", "Another form of this crystal is 2 meV per atom lower, so this one may be unstable to a distortion that this supercell can't hold."]}, "run_times": {"this_property": ["Our DFT code, r²SCAN single point (6 atoms, 72 k-points): 6 s on 4 vCPUs (AMD EPYC).", "Our DFT code, HSE06 single point with band energies, 2 runs (6 atoms, 135 k-points): 45 s (bands at 2 k-points) and 61 s (bands at 4 k-points) on 16 vCPUs (AMD EPYC).", "Our DFT code, HSE06 single point (6 atoms, 135 k-points): 24 s on 16 vCPUs (AMD EPYC).", "Our DFT code, r²SCAN single point with band energies (6 atoms, 243 k-points, bands at 4 k-points): 8 s on 4 vCPUs (AMD EPYC).", "Our DFT code, r²SCAN DFPT permittivity and Born charges with their ground state, stopped by an error (6 atoms, 72 k-points): 63 s on 16 vCPUs (AMD EPYC).", "Our DFT code, HSE06 DFPT permittivity and Born charges with their ground state (6 atoms, 72 k-points): 11 min on 16 vCPUs (AMD EPYC).", "Our DFT code, r²SCAN DFPT Γ-point phonons with their ground state (6 atoms, 72 k-points): 5.8 min on 4 vCPUs (AMD EPYC).", "pydefect, finite-size charge corrections, 7 runs: 2 s each on 4 vCPUs (AMD EPYC), summing to 14 s.", "Its runs, timed or not, include those on the perfect crystal, and any on an element, but not those behind its hull of competing phases."]}}